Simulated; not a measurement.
{"formula": "WCr2Ni9", "space_group": "P4/mmm", "property": "Bader charges", "method": {"name": "r²SCAN, with Bader's analysis of the density", "program": "our DFT code", "known_error": "In our tests on over 100 crystals, our DFT code's and VASP's mean charges of an element differed by 0.01 e in the median, and by about 0.3 e at most, in perchlorates, where our DFT code's match a calculation with all the electrons."}, "notes": ["A Bader charge is not an oxidation state: in a salt it's usually smaller, and in an alloy it also counts how the atoms share the space.", "Our own script averages the atoms' charges, and gives any maximum of the density on a bond between two like atoms of a non-metal or metalloid to those atoms.", "Electrons between the atoms, as in an electride, count as an atom's unless the density has a maximum there.", "The values leave out spin–orbit coupling.", "The remaining notes are on the crystal's structure and ground state.", "r²SCAN puts the magnetic metals Cr, Fe and Co too low in energy beside many of their compounds, so one that has been made can seem unstable, most of all where that element is among its competing phases.", "r²SCAN can give a metal moments that are too large, or that the real one lacks, and can choose the wrong order."], "values": {"mean_charges_e": {"W": 0.85, "Cr": 0.83, "Ni": -0.28}, "mean_basin_volumes_Å3": {"W": 13.1, "Cr": 10.0, "Ni": 11.4}}, "structure": {"cell": {"a": 3.569, "c": 10.645}, "sites": [["W", "1a", 0, 0, 0], ["Cr", "2g", 0, 0, 0.34], ["Ni", "1c", 0.5, 0.5, 0], ["Ni", "2e", 0, 0.5, 0.5], ["Ni", "2h", 0.5, 0.5, 0.3322], ["Ni", "4i", 0, 0.5, 0.1651]], "relaxed_in": "r²SCAN", "starting_structure": "a calculated one from the Alexandria database"}, "ground_state": {"method": "r²SCAN", "program": "our DFT code", "energy_above_hull_meV_per_atom": 40, "magnetic_order": "ferromagnetic"}, "run_times": {"this_property": ["Our DFT code, r²SCAN single point with Bader charges (12 atoms, 784 k-points, spin-polarised): 34 s on 16 vCPUs (AMD EPYC)."]}}